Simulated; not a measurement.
{"material": "amorphous SiO₂/largely crystalline HfO₂ with an oxide layer of 50% Po and 50% Zr", "family": "dipole layers between amorphous silica and largely crystalline hafnia", "design": {"dopant": "Zr", "codopant": "Po", "share": 50}, "added_cations_1e14_per_cm2": {"Po": 3.63, "Zr": 3.63}, "method": "Learned potentials made this structure. NEP89 quenched the two films, and PET-MAD relaxed them, and then, with every mass set to 25 u, melted the middle of the stack at 5000 K, held it at 3200 K for 4.5 ps, cooled it to 1400 K in 9 ps and then to 100 K, and relaxed it. r²SCAN at 500 eV (PAW, Γ point, dipole correction) then relaxed it for up to 12 steps, towards 0.12 eV/Å. Atoms tagged 0 stayed where the potentials put them, and those tagged 2 moved as one body. The undoped stacks' and crystalline oxides' values were calculated beforehand in the DFT code, with the same PAW files. A threshold shift is the vacuum step of a blank, which is the same stack with a layer of HfO₂, less this stack's.", "check_against_measurements": "This method missed its check: for six elements, differences between mean shifts were 0.32 V off, where 0.25 was allowed and predicting no change gives 0.44. That supports a large change's direction, and not its size. The other quantities are unchecked. No measured shift was compared for Po. No measured shift was compared for Zr.", "limits": "There is no silicon channel, gate metal or fixed charge, and the layer was put at the interface by hand. The potentials have no explicit long-range electrostatics. PET-MAD's energies favour large dipoles more than r²SCAN's do, so it probably exaggerates differences between layers. The slab's free faces can set its gap. The melt's height is fixed by an assumed volume for each oxide, which the added thickness mostly repeats.", "note": "This is one small glass. Its step scatters from glass to glass by 0.6 to 1.2 V, depending on the layer, so only the mean of many is a prediction. A state's shares are as the DFT code divides it among the atoms, and another division would give other shares.", "zero_of_the_shifts": "The blank only adds HfO₂ to HfO₂, which should shift nothing, yet its vacuum step lies 0.26 ± 0.05 V from that of the stack with no layer, for an unknown cause. So the zero of these shifts is unsure by about that much, and those from the blank were mostly more negative than the measured ones.", "threshold_shift_of_all_cells_V": {"mean": -0.656, "standard_error": 0.065, "cells": 125, "mean_from_the_stack_with_no_layer": -0.385}, "r2SCAN": {"vacuum_step_hafnia_less_silica_eV": -0.538, "slab_gap_eV": 2.912, "highest_filled_state_shares": {"Si": 0.0, "O": 0.95, "Hf": 0.05, "Zr": 0.0, "Po": 0.0}, "lowest_empty_state_shares": {"Si": 0.03, "O": 0.45, "Hf": 0.01, "Zr": 0.01, "Po": 0.5}, "threshold_shift_V": -1.257, "largest_force_left_eV_per_angstrom": 1.333, "dopants": {"Po": {"effective_coordination_number": 4.01, "oxygen_bond_angstrom": 2.089, "share_of_its_oxygens_on_Si": 0.44, "share_of_its_oxygens_on_Hf": 0.56}, "Zr": {"effective_coordination_number": 5.11, "oxygen_bond_angstrom": 2.054, "share_of_its_oxygens_on_Si": 0.15, "share_of_its_oxygens_on_Hf": 0.8}}, "Si_O_Si_bridges": 42, "oxygens_on_one_Si": 12, "O_O_bonds": 0}, "structure_from_the_learned_potentials": {"cell_angstrom": [10.5, 10.5, 29.0], "elements": "Si O O Si O O Si O O O O O O O O O O O Si Si O Si O O O O Si Si O O Si O O Si Si O Si O Si Si O O O O Si Si O O O O O O O Si Si O O O Si Si Si O O Si O O O Si O O O Si O O O O Hf O O O O Hf O O O O Hf O O O O O O Hf O Hf O O Hf O O O O Hf Hf Hf Hf Hf O Hf Hf Hf Hf O Hf Hf Hf O Hf O O O O Hf O Hf O O O O O O O O O O Hf O O Hf O Hf O O O Zr O O Zr O O O O O O Po O O O O Po Zr Po Po O O Zr O", "tags": "001001101000110110010000100110111011001001111000011011011100100101110101111211211112112222121222212212221121211121221122111221112212122211222112111111111111111111111111", "positions_angstrom": [[9.808, 4.388, 5.87], [6.827, 3.411, 7.664], [9.551, 6.86, 12.085], [0.954, 9.727, 6.318], [6.502, 7.398, 5.322], [5.178, 7.431, 9.636], [2.955, 4.45, 9.013], [2.878, 5.903, 8.226], [8.433, 7.296, 9.673], [0.759, 0.532, 5.332], [5.803, 4.938, 5.874], [9.678, 7.114, 7.326], [5.498, 4.332, 12.741], [4.913, 9.96, 10.176], [9.866, 4.404, 7.485], [2.844, 8.246, 9.003], [7.238, 9.249, 10.877], [4.779, 7.23, 7.159], [6.358, 0.833, 6.306], [8.542, 10.282, 10.899], [8.28, 4.0, 5.476], [10.03, 7.358, 5.762], [0.396, 3.266, 5.378], [7.738, 0.859, 7.204], [6.243, 4.439, 10.075], [0.888, 8.255, 5.636], [6.811, 3.658, 6.068], [9.786, 6.922, 10.462], [2.091, 9.546, 11.157], [4.859, 0.7, 7.022], [10.395, 4.133, 8.97], [2.188, 6.918, 11.291], [3.902, 1.491, 11.548], [3.263, 0.778, 7.456], [5.806, 3.357, 8.944], [3.25, 4.591, 10.612], [3.914, 7.117, 8.502], [10.159, 9.804, 7.34], [4.448, 0.981, 10.13], [6.037, 6.415, 6.517], [4.265, 3.652, 8.483], [0.721, 3.018, 18.131], [5.716, 1.892, 9.635], [1.482, 3.766, 8.88], [5.7, 8.648, 10.648], [0.844, 1.93, 6.182], [7.196, 6.24, 7.676], [6.655, 10.052, 5.325], [10.175, 5.834, 5.196], [2.919, 3.415, 13.109], [10.291, 5.445, 9.961], [2.39, 1.992, 6.746], [0.337, 8.012, 9.932], [3.323, 1.825, 13.02], [7.415, 8.677, 5.719], [8.129, 1.299, 11.368], [9.525, 3.021, 9.792], [3.241, 1.036, 9.043], [9.21, 0.554, 7.851], [8.287, 7.394, 8.094], [8.977, 2.661, 11.28], [6.299, 2.237, 5.461], [8.869, 8.301, 5.074], [1.904, 8.153, 10.307], [10.222, 1.77, 7.382], [7.106, 6.19, 11.945], [9.742, 9.793, 11.859], [6.587, 4.68, 11.636], [7.6, 8.695, 7.361], [9.014, 0.115, 9.376], [2.43, 9.941, 6.986], [8.204, 6.65, 13.055], [9.852, 5.59, 20.268], [2.517, 5.855, 13.627], [4.654, 5.608, 18.091], [6.292, 9.131, 23.914], [0.904, 1.682, 19.854], [5.028, 6.758, 14.688], [2.794, 9.134, 23.916], [1.955, 8.823, 17.063], [6.251, 0.277, 20.106], [4.23, 4.978, 14.137], [2.742, 2.828, 19.84], [4.539, 6.728, 21.912], [3.06, 8.983, 13.914], [2.847, 0.328, 20.253], [4.537, 2.73, 23.488], [9.79, 6.692, 23.873], [1.041, 9.453, 22.103], [2.791, 3.879, 23.926], [8.535, 5.479, 14.195], [6.288, 1.438, 23.859], [9.787, 2.958, 20.128], [2.791, 0.068, 22.382], [1.033, 1.482, 21.903], [6.293, 0.069, 22.386], [4.537, 1.478, 21.902], [5.141, 8.147, 12.094], [9.792, 0.072, 22.389], [9.792, 9.136, 23.921], [9.871, 0.357, 16.216], [4.542, 9.451, 22.097], [8.041, 1.482, 21.907], [4.542, 7.984, 23.492], [4.605, 1.696, 19.802], [8.158, 1.633, 19.831], [1.038, 2.73, 23.493], [0.885, 6.924, 19.79], [6.286, 3.879, 23.916], [2.973, 9.565, 18.605], [7.966, 1.732, 16.443], [9.728, 4.458, 18.645], [8.044, 7.985, 23.493], [6.154, 5.554, 20.133], [6.289, 5.319, 22.392], [2.789, 5.32, 22.398], [8.025, 6.963, 16.071], [8.291, 2.973, 18.177], [1.041, 7.986, 23.498], [9.789, 1.44, 23.863], [4.078, 3.95, 15.722], [4.451, 0.501, 18.067], [6.274, 0.533, 16.29], [9.791, 5.322, 22.399], [8.044, 6.73, 21.911], [0.045, 9.172, 17.278], [9.803, 0.428, 20.31], [9.753, 7.715, 16.191], [8.041, 4.204, 22.106], [8.045, 9.453, 22.1], [8.042, 5.476, 17.578], [2.791, 6.691, 23.869], [0.843, 5.672, 18.202], [2.787, 1.437, 23.854], [1.04, 4.206, 22.111], [6.294, 6.689, 23.863], [6.302, 9.891, 18.017], [1.873, 1.036, 13.241], [4.536, 4.202, 22.101], [8.039, 2.733, 23.493], [9.788, 3.881, 23.925], [6.387, 4.257, 18.379], [6.377, 2.837, 19.874], [1.037, 6.733, 21.915], [2.655, 7.995, 19.797], [4.687, 2.013, 16.116], [7.68, 7.782, 14.074], [4.598, 3.048, 18.187], [0.824, 1.744, 16.562], [6.469, 3.147, 16.548], [7.946, 3.787, 11.911], [1.149, 0.43, 18.235], [9.881, 3.047, 15.772], [8.041, 0.418, 18.171], [10.125, 2.824, 12.424], [5.044, 8.668, 14.038], [2.85, 5.515, 20.114], [2.683, 1.678, 16.196], [10.329, 8.366, 19.045], [4.43, 1.49, 14.138], [1.216, 9.632, 12.977], [4.585, 6.813, 19.758], [1.769, 4.973, 11.998], [2.87, 4.331, 18.329], [7.026, 8.325, 17.004], [7.809, 2.098, 14.448], [9.027, 3.462, 14.027], [4.884, 8.555, 18.757]]}, "structure_after_r2SCAN": {"cell_angstrom": [10.5, 10.5, 29.0], "elements": "Si O O Si O O Si O O O O O O O O O O O Si Si O Si O O O O Si Si O O Si O O Si Si O Si O Si Si O O O O Si Si O O O O O O O Si Si O O O Si Si Si O O Si O O O Si O O O Si O O O O Hf O O O O Hf O O O O Hf O O O O O O Hf O Hf O O Hf O O O O Hf Hf Hf Hf Hf O Hf Hf Hf Hf O Hf Hf Hf O Hf O O O O Hf O Hf O O O O O O O O O O Hf O O Hf O Hf O O O Zr O O Zr O O O O O O Po O O O O Po Zr Po Po O O Zr O", "tags": "001001101000110110010000100110111011001001111000011011011100100101110101111211211112112222121222212212221121211121221122111221112212122211222112111111111111111111111111", "positions_angstrom": [[9.808, 4.388, 5.87], [6.827, 3.411, 7.664], [9.557, 6.862, 12.046], [0.954, 9.727, 6.318], [6.502, 7.398, 5.322], [5.177, 7.412, 9.632], [2.959, 4.454, 9.014], [2.878, 5.903, 8.226], [8.436, 7.284, 9.668], [0.759, 0.532, 5.332], [5.803, 4.938, 5.874], [9.678, 7.114, 7.326], [5.547, 4.276, 12.692], [4.938, 9.944, 10.113], [9.866, 4.404, 7.485], [2.85, 8.244, 9.007], [7.258, 9.251, 10.868], [4.779, 7.23, 7.159], [6.358, 0.833, 6.306], [8.585, 10.271, 10.915], [8.28, 4.0, 5.476], [10.03, 7.358, 5.762], [0.396, 3.266, 5.378], [7.738, 0.859, 7.204], [6.261, 4.429, 10.047], [0.888, 8.255, 5.636], [6.811, 3.658, 6.068], [9.811, 6.931, 10.424], [2.093, 9.546, 11.17], [4.859, 0.7, 7.022], [10.406, 4.131, 8.96], [2.077, 6.949, 11.31], [3.878, 1.455, 11.505], [3.263, 0.778, 7.456], [5.804, 3.347, 8.936], [3.252, 4.648, 10.606], [3.914, 7.117, 8.502], [10.159, 9.804, 7.34], [4.456, 0.958, 10.104], [6.037, 6.415, 6.517], [4.265, 3.652, 8.483], [0.802, 3.044, 17.972], [5.717, 1.882, 9.618], [1.493, 3.758, 8.889], [5.722, 8.643, 10.626], [0.844, 1.93, 6.182], [7.196, 6.24, 7.676], [6.655, 10.052, 5.325], [10.175, 5.834, 5.196], [2.922, 3.4, 13.039], [10.317, 5.446, 9.948], [2.39, 1.992, 6.746], [0.329, 8.036, 9.853], [3.323, 1.812, 12.977], [7.415, 8.677, 5.719], [8.202, 1.301, 11.393], [9.507, 3.014, 9.725], [3.232, 1.03, 9.038], [9.21, 0.554, 7.851], [8.287, 7.394, 8.094], [9.026, 2.667, 11.237], [6.299, 2.237, 5.461], [8.869, 8.301, 5.074], [1.882, 8.175, 10.291], [10.222, 1.77, 7.382], [7.088, 6.194, 11.874], [9.768, 9.744, 11.864], [6.63, 4.658, 11.6], [7.6, 8.695, 7.361], [9.017, 0.118, 9.376], [2.43, 9.941, 6.986], [8.175, 6.709, 12.961], [9.804, 5.49, 20.032], [2.599, 5.869, 13.579], [4.63, 5.563, 17.874], [6.262, 9.056, 23.684], [0.89, 1.698, 19.665], [5.143, 6.661, 14.609], [2.764, 9.058, 23.686], [1.634, 8.813, 16.961], [6.227, 0.199, 19.856], [4.261, 4.911, 14.082], [2.721, 2.792, 19.668], [4.509, 6.653, 21.681], [3.144, 8.945, 13.868], [2.829, 0.27, 20.017], [4.507, 2.655, 23.258], [9.761, 6.617, 23.643], [1.011, 9.377, 21.872], [2.761, 3.804, 23.695], [8.494, 5.578, 14.142], [6.258, 1.362, 23.628], [9.721, 2.891, 19.91], [2.761, -0.008, 22.152], [1.003, 1.407, 21.673], [6.263, -0.007, 22.156], [4.507, 1.402, 21.672], [5.163, 8.167, 12.075], [9.762, -0.003, 22.158], [9.762, 9.06, 23.69], [9.826, 0.514, 15.957], [4.512, 9.375, 21.867], [8.011, 1.406, 21.676], [4.513, 7.909, 23.262], [4.56, 1.642, 19.592], [8.18, 1.46, 19.553], [1.008, 2.655, 23.263], [0.789, 6.87, 19.577], [6.256, 3.804, 23.685], [2.84, 9.519, 18.386], [7.88, 1.454, 16.221], [9.702, 4.365, 18.402], [8.014, 7.909, 23.263], [6.092, 5.474, 19.916], [6.259, 5.244, 22.162], [2.76, 5.244, 22.168], [7.93, 6.906, 15.935], [8.58, 2.616, 17.747], [1.012, 7.911, 23.268], [9.759, 1.364, 23.633], [4.035, 3.898, 15.658], [4.408, 0.433, 17.857], [6.202, 0.331, 16.074], [9.761, 5.247, 22.169], [8.014, 6.655, 21.68], [-0.235, 9.335, 17.343], [9.802, 0.352, 20.071], [9.513, 7.887, 16.182], [8.012, 4.129, 21.875], [8.015, 9.378, 21.87], [7.993, 5.318, 17.374], [2.761, 6.616, 23.639], [0.778, 5.633, 17.97], [2.757, 1.362, 23.623], [1.01, 4.13, 21.88], [6.264, 6.613, 23.633], [6.198, 9.738, 17.856], [1.885, 1.011, 13.239], [4.506, 4.126, 21.87], [8.009, 2.658, 23.262], [9.758, 3.806, 23.695], [6.259, 4.26, 18.163], [6.451, 2.735, 19.501], [1.007, 6.658, 21.685], [2.549, 7.944, 19.556], [4.662, 1.927, 16.024], [7.616, 7.867, 13.931], [4.505, 3.011, 18.034], [0.821, 1.833, 16.314], [6.438, 2.954, 16.437], [8.019, 3.817, 11.858], [1.057, 0.462, 18.059], [10.65, 3.507, 15.318], [8.096, 0.012, 17.942], [10.258, 2.911, 12.272], [5.147, 8.578, 14.026], [2.801, 5.459, 19.895], [2.681, 1.574, 16.084], [10.144, 8.31, 19.003], [4.477, 1.474, 14.043], [1.323, 9.566, 12.971], [4.487, 6.735, 19.551], [1.796, 4.988, 11.989], [2.782, 4.283, 18.11], [6.692, 8.137, 16.751], [8.137, 2.207, 14.397], [9.285, 3.625, 13.93], [4.742, 8.492, 18.566]]}, "run_times": ["melt and quench of 2 cells with the learned potential PET-MAD, 64 runs (168 atoms): 2,238 to 5,325 s each on 4 vCPUs (AMD EPYC, Intel Xeon).", "r²SCAN relaxation, 127 runs (168 atoms): 553 to 5,381 s each on 16 vCPUs (AMD EPYC, Intel Xeon).", "HSE06 single point, 4 runs (168 atoms): 785 to 1,457 s each on 16 vCPUs (AMD EPYC, Intel Xeon)."]}